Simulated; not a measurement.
{"formula": "Cu4Zn", "space_group": "I4/m", "property": "relaxed structure and formation energy", "method": {"name": "r²SCAN", "program": "dft", "known_error": "On alloys and other crystals with few anions or none in our tests, it missed measured formation enthalpies by 0.05 eV per atom and volumes by 1.5% on average. Its competing phases and elements may have used any of our builds. Put on one zero, their energies agreed within 0.13 meV per atom in nine of ten, but about one magnetic run in fifty ended in another state."}, "notes": ["A learned potential took the relaxation's first steps, and DFT finished it. No distortion of lower symmetry was looked for, except any that an order of spins or orbitals brings, so the crystal may be unstable against one.", "The hull is built from a list of measured and predicted phases of these elements, in the same method. Most of those were relaxed by a learned potential and then loosely by DFT, which in a few left the potential's cell as it was.", "In our tests the cohesive energies of 22 transition metals missed by 0.4 eV per atom on average, and a compound carries its elements' errors in proportion.", "The states at the Fermi level are averaged over about 0.1 eV.", "The formation energy is relative to fcc Cu and hcp Zn.", "Our list of phases has no other structure of this formula, so none was compared."], "values": {"formation_energy_eV_per_atom": -0.058, "energy_above_hull_meV_per_atom": 3, "cohesive_energy_eV_per_atom": 3.47, "band_gap_eV": 0.0, "states_at_fermi_level_per_eV_per_atom": 0.27, "unenhanced_sommerfeld_coefficient_mJ_per_K2_per_mol_of_atoms": 0.65, "density_g_per_cm3": 8.98, "volume_Å3_per_atom": 11.82, "magnetic_order": "none", "dimensions_of_bonding": 3, "is_polar": false, "nearest_neighbours_Å": {"Cu–Cu": 2.53, "Cu–Zn": 2.55}, "neighbours": {"Cu": "9 Cu at 2.53 to 2.57 Å and 3 Zn (1 at 2.55 and 2 at 2.57 Å) [cuboctahedron]", "Zn": "12 Cu (4 at 2.55 and 8 at 2.57 Å) [cuboctahedron]"}, "shortest_distances_of_other_pairs_Å": {"Zn–Zn": 3.64}, "lowest_mixture_of_other_formulas": [{"formula": "Cu3Zn", "space_group": "Pm-3m", "share_of_atoms": 0.8, "formation_energy_eV_per_atom": -0.076, "structure_is_by_analogy": true}, {"formula": "Cu", "share_of_atoms": 0.2}], "energy_above_that_mixture_meV_per_atom": 3}, "structure": {"cell": {"a": 5.696, "c": 3.642}, "sites": [["Cu", "8h", 0.1983, 0.4005, 0], ["Zn", "2a", 0, 0, 0]], "relaxed_in": "r²SCAN", "before_relaxation": {"source": "a calculated one from the Alexandria database", "space_group": "I4/m", "cell": {"a": 5.817, "c": 3.647}, "sites": [["Cu", "8h", 0.198, 0.4005, 0], ["Zn", "2a", 0, 0, 0]]}}, "notes_on_the_results": {"notes": ["The relaxed crystal is itself among the listed phases, one from Alexandria.", "No lower state came from starting with parallel spins."]}, "run_times": {"relaxation_and_ground_state": ["The learned potential PET-MAD, first guess at the structure, which DFT may not use (5 atoms): 14 s on 4 vCPUs (AMD EPYC).", "r²SCAN single point, 5 runs (5 atoms): from 7 s (160 k-points, spin-polarised) to 13 s (1,440 k-points) on 4 vCPUs (AMD EPYC), summing to 49 s.", "r²SCAN relaxation (5 atoms, 640 k-points, 5 steps): 16 s on 4 vCPUs (AMD EPYC).", "r²SCAN relaxation (5 atoms, 1,440 k-points, 6 steps): 11 s on 16 vCPUs (AMD EPYC).", "r²SCAN single point with band energies (5 atoms, 768 k-points, bands at 537 k-points): 17 s on 4 vCPUs (AMD EPYC).", "Together these used 9.3 vCPU-minutes."]}}